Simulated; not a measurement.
{"formula": "Y3AsP2", "space_group": "P-3m1", "property": "electric field gradients and quadrupole couplings", "method": {"name": "r²SCAN", "program": "dft", "known_error": "In our tests on 74 crystals, 83 quadrupole couplings of various elements lay typically 10% from the measured ones, and within 25% four times in five, though small ones can be far off."}, "notes": ["The gradients are for atoms at rest. Vzz is the tensor's principal value of largest size. A coupling is the size of eQVzz/h, for the isotope's tabulated quadrupole moment Q (Stone, IAEA, INDC(NDS)-0833, 2021). A site's number counts its element's sites in the structure's order."], "caution": "Some of these results are doubtful; see the notes after them.", "values": {"sites": {"Y1": {"Vzz_1e21_V_per_m2": 0.1, "asymmetry": 0.0}, "Y2": {"Vzz_1e21_V_per_m2": -0.03}, "As": {"Vzz_1e21_V_per_m2": 0.47, "asymmetry": 0.0, "Vzz_axis": "along c", "isotope": "75As", "quadrupole_coupling_size_MHz": 3.52, "highest_NQR_line_MHz": 1.76}, "P": {"Vzz_1e21_V_per_m2": -0.13, "asymmetry": 0.0}}}, "structure": {"cell": {"a": 4.051, "c": 9.931}, "sites": [["Y", "1a", 0, 0, 0], ["Y", "2d", "1/3", "2/3", 0.328], ["As", "1b", 0, 0, 0.5], ["P", "2d", "1/3", "2/3", 0.8356]], "relaxed_in": "r²SCAN", "starting_structure": "a calculated one from the Open Quantum Materials Database"}, "ground_state": {"method": "r²SCAN", "program": "dft", "energy_above_hull_meV_per_atom": 3, "magnetic_order": "none"}, "notes_on_the_results": {"notes": ["At As, a coarser mesh of k-points changes the gradient by 9%.", "By Löwdin's projections, As's p orbital along the axis of Vzz holds 1.36 electrons, and the two across it 1.36 each on average. These counts move charge from anions to cations, so they compare only between sites with like neighbours, and to about 0.03 electron. In our tests an imbalance of under 0.2 electron followed the gradient poorly.", "At Y1, Y2 and P, a coarser mesh of k-points may change the gradient by up to a quarter, or by 0.04 × 10²¹ V/m² where it is small.", "At Y2 the asymmetry comes out as 0.00. Only Vzz is given as a value, and it shows only that the gradient is near zero, since in a metal so small a one may be mostly the k-mesh's noise."]}, "run_times": {"this_property": ["r²SCAN single point with electric field gradients (6 atoms, 3,087 k-points): 8 s on 16 vCPUs (AMD EPYC).", "r²SCAN single point with electric field gradients (6 atoms, 1,701 k-points): 13 s on 4 vCPUs (AMD EPYC).", "r²SCAN single point (6 atoms, 576 k-points): 9 s on 4 vCPUs (AMD EPYC).", "Together these used 3.6 vCPU-minutes."]}}